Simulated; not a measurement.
{"formula": "Hf2CuAl", "space_group": "Amm2", "property": "optical response and colour of a metal", "method": {"name": "r²SCAN", "program": "dft", "known_error": "In our tests on 21 metals, its reflectance near 633 nm missed the measured one by 4 percentage points in the median, but by 19 to 28 in copper, TiN and AuAl₂, and in an earlier test by 38 in VN."}, "notes": ["The spectrum is that of independent particles, without local fields or spin–orbit coupling. The free electrons' damping isn't calculated, but taken as 0.1 eV. The transitions between bands are smeared by 0.1 eV, and their lifetimes, which would smooth peaks and dips, are left out.", "A reflectance is a flat surface's at normal incidence, and the colour is that of its mirror reflection in daylight. They and ε are means over polarisations. The film is free-standing and has that mean ε, and the sunlight is AM1.5G. The sphere is far smaller than the wavelength, and a value for a range is a mean over photon energy.", "r²SCAN puts the filled d bands of Cu too high, so any transitions from them begin too low, in a true metal by some tenths of an eV.", "The lowest plasmon is taken as the first energy at which ε₁ rises through zero with an ε₂ under 2, or under 5 if that zero is sharp. The strongest peak of energy loss can lie far higher. Over 8 eV ε₁ often grazes zero, so the plasmon can be many eV wide, and another zero could have counted. Its energy hasn't been tested against measurement."], "structure": {"cell": {"a": 4.101, "b": 3.293, "c": 10.653}, "sites": [["Hf", "2a", 0, 0, 0], ["Hf", "2b", 0.5, 0, 0.3266], ["Cu", "2a", 0, 0, 0.7337], ["Al", "2b", 0.5, 0, 0.5994]], "relaxed_in": "r²SCAN", "starting_structure": "a calculated one from the Alexandria database"}, "values": {"unscreened_plasma_energy_of_free_electrons_eV": 4.15, "least_unscreened_plasma_energy_over_polarisations_eV": 3.17, "polarisation_of_plasmon_and_onset": "along b", "lowest_plasmon_eV": 16.43, "interband_onset_eV": null, "reflectance_percent": {"450 nm": 38, "550 nm": 45, "633 nm": 48, "650 nm": 49}, "permittivity_at_633_nm": {"ε1": -1.1, "ε2": 12}, "interband_ε2": {"0.5 eV": 46, "0.75 eV": 39, "1 eV": 33, "1.25 eV": 23, "1.5 eV": 18, "2 eV": 12, "3 eV": 9.0, "5 eV": 9.5}, "plasmonic_quality_−ε1/ε2_at_633_nm": 0.09, "colour_CIELAB": {"L*": 73, "a*": -1, "b*": 7, "C*": 7}, "sunlight_absorbed_by_an_opaque_piece_percent": 45, "daylight_through_a_10_nm_film_percent": 36, "width_of_hyperbolic_range_eV": 0.0, "absorption_of_a_small_sphere_in_water_um2_per_um3": {"400 to 700 nm": 20, "700 to 1350 nm": 6.5}, "mean_interband_ε2_from_800_to_2500_nm": 31}, "ground_state": {"method": "r²SCAN", "program": "dft", "energy_above_hull_meV_per_atom": 79, "magnetic_order": "none"}, "notes_on_the_results": {"notes": ["The free electrons' plasma energy is 4.15 eV (3.7 along a, 5.3 along b and 3.2 along c). The plasmon is given for light polarised along b, where the crystal conducts best. That polarisation's ε₁ first rises through zero at 2.82 eV, but with an ε₂ of 8.7 that is too damped to count as a plasmon. The lowest zero that is sharp, or has little loss, is the plasmon at 16.43 eV.", "Up to 8 eV, the mean ε₂ of the transitions between bands has local peaks of 11 at 4.4 eV and 8.6 at 7.0 eV. For light polarised along b, the ε₂ of the transitions between bands is already over 1 at 0.3 eV, the lowest energy that is looked at, so no onset is given. A clear window, in which it stays under 1 just above the plasmon, is looked for only where the plasmon lies under 5 eV.", "At 633 nm, by axis, ε is 0.27 + 14i along a, −3.0 + 12i along b and −0.58 + 11i along c. Depending on the polarisation, it reflects 48% along a, 51% along b and 45% along c, a contrast of 6 points.", "The absorption of a small sphere of it in water has no strong, clear peak between 0.5 and 5 eV, but rises to 49 μm² per μm³ by 5 eV. The sphere's plasmon needs ε₁ near −3.5 and a small ε₂.", "From 4.72 eV to 6.13 eV, ε₁ is negative for one polarisation and positive for another, and that is the widest of several such stretches. But to count as hyperbolic it has to be larger in size than ε₂ in both, and no such range is 0.05 eV wide. Within that stretch it comes nearest at 5.72 eV, where ε is −1.4 + 7.0i along a, 3.2 + 8.5i along b and −3.1 + 8.2i along c."]}, "run_times": {"this_property": ["r²SCAN single point with independent-particle optics (4 atoms, 864 k-points, 432-point k-mesh for the optics, 71 bands, k·p interpolation between the k-points): 39 s on 4 vCPUs (AMD EPYC)."]}}